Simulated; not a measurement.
{"formula": "Y5Ru4Cu", "space_group": "P4/mmm", "property": "orbital make-up of the electronic states", "method": {"name": "r²SCAN, with Löwdin's projections of the states", "program": "our DFT code", "known_error": "In our tests on 61 crystals, our DFT code and VASP agreed within 0.05 eV on a centre and 1 point on a share nine times in ten, but another choice of orbitals often changes a share by 10 to 60% of itself, and typically moves a centre by 0.1 eV, or by 0.3 for an early metal's d and 0.7 for a metal's p."}, "notes": ["Our DFT code projects the states on free atoms' orbitals, made orthogonal by Löwdin's method, and our own script averages over energy, so counts and shares are approximate.", "A shell's centre is the mean energy of the middle 80% of its filled states, over all its element's atoms, and its marks are the means around their 10% and 90% points. Its count includes its share of the bonds, so a formally empty shell has one too.", "Energies are from the Fermi level, and states are counted down to −12 eV, or −17 for Y 4d. A shell may have gaps between its marks, so its centre is a mean and needn't be a level. Weight in a distant band can pull a mark far out, and the centre too.", "Densities of states are of both spins, and are converged to about 5%, except beside narrow peaks and in dips. Those at the Fermi level are averaged over about 0.1 eV, so beside a steep edge they take in its tail.", "The rest of the states lies in shells that aren't named, such as most elements' outer s, or in no orbital, as between the atoms. Most metals' empty p shells aren't projected on, so their neighbours' counts and shares take in part of that weight.", "The d shell of Y is wide enough to take in part of the neighbours' states, so its weight in the filled states and at the Fermi level can be too high."], "values": {"filled_shells": {"Y 4d": {"electrons_per_atom": 2.1, "centre_eV": -1.91, "lower_mark_eV": -3.3, "upper_mark_eV": -0.5}, "Ru 4d": {"electrons_per_atom": 7.5, "centre_eV": -1.56, "lower_mark_eV": -2.7, "upper_mark_eV": -0.6}, "Cu 3d": {"electrons_per_atom": 9.7, "centre_eV": -3.18, "lower_mark_eV": -3.5, "upper_mark_eV": -2.6}}, "states_at_the_fermi_level_per_eV_per_atom": 0.51, "mean_states_per_eV_per_atom_in_ranges_from_the_fermi_level": {"−1.5 to 0 eV": 1.33, "−0.3 to 0 eV": 0.5, "0 to 0.3 eV": 0.58, "0 to 1.5 eV": 0.47}, "shares_at_the_fermi_level_percent": {"Y 4d": 40, "Ru 4d": 34, "Cu 3d": 2, "the rest": 25}, "states_at_the_fermi_level_per_eV_per_atom_of_its_element": {"Y 4d": 0.41, "Ru 4d": 0.43, "Cu 3d": 0.091}}, "structure": {"cell": {"a": 3.408, "c": 17.064}, "sites": [["Y", "1a", 0, 0, 0], ["Y", "2g", 0, 0, 0.1972], ["Y", "2g", 0, 0, 0.3935], ["Ru", "2h", 0.5, 0.5, 0.0993], ["Ru", "2h", 0.5, 0.5, 0.3008], ["Cu", "1d", 0.5, 0.5, 0.5]], "relaxed_in": "r²SCAN", "starting_structure": "a calculated one from the Alexandria database"}, "ground_state": {"method": "r²SCAN", "program": "our DFT code", "energy_above_hull_meV_per_atom": 20, "magnetic_order": "none"}, "notes_on_the_results": {"notes": ["Within 1.5 eV of the Fermi level the density of states, per eV and atom and averaged over about 0.1 eV, is highest (2.09) at the lower end of that range. Within 1.5 eV of the Fermi level it is lowest (0.29) at +0.95 eV."]}, "run_times": {"this_property": ["Our DFT code, r²SCAN single point with density of states (10 atoms, 300 k-points, 1,444-point k-mesh for the density of states): 21 s on 16 vCPUs (AMD EPYC)."]}}